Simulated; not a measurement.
{"film": "amorphous Si₄O₅N₂", "guest": "Be", "method": "Plane-wave PAW DFT in our DFT code, at Γ, in fixed periodic cells with one added atom of the guest. Many starts were proposed by a learned potential, and r²SCAN found every structure here, with a cutoff of 330 eV, coarse grids and a held total spin. Energies are single points at those structures, with a free spin and the program's search for lower electronic states, in r²SCAN, r²SCAN+rVV10 and PBEsol at 570 eV, and in HSE06 and DD-PBE0 at 510 eV. (The cutoffs are smooth, and the program's warnings quote their upper ends, 10% higher.) Another method may prefer another site, spin or path than r²SCAN's. DD-PBE0 is PBE0 with 1/ε∞ of exact exchange, here 0.39. A full shell with a wide gap was tested for a magnetic state only in r²SCAN. There is no spin–orbit coupling, and no thermal or zero-point term. A cell's highest filled and lowest empty Kohn–Sham levels are given where they lie at the guest, shifted for its images, which can put them outside the gap.", "cells": "The film is modelled by 6 periodic cells, with no surface, which were chosen from 32 for a low energy, a wide gap and few dangling bonds. First learned NEP potentials quenched them from the melt at a median rate of about 4 K/ps and a chosen density, with springs against gas molecules, and the learned PET-MAD-S 1.6 annealed those. r²SCAN, in an earlier build of our DFT code, then aged each by keeping whichever of over 100 local disturbances lowered it, and r²SCAN+rVV10 relaxed it to zero stress. This record uses 2 of them.", "check_against_measurements": "We found no measured energy of solution or charge level to check these against. Ten ions' bonds in silica, two silicate glasses and As₂Se₃ were a mean of 3.7% from those in X-ray absorption, and mostly too long, which missed our mark of 3%. The measured ions have compensating charges nearby, which these lack, and six are in a glass of another composition.", "known_errors": "Cells scatter by a median 0.14 eV, and in 10 trials another seed's first search moved the stablest energy by a mean of 0.15 eV (each about 6% of a typical one), and at worst by 0.65 eV. In cells four times as large, 9 energies at charge +1 moved by a mean of 0.02 eV (about 1%), 16 at +2 by 0.10 eV (2%), and 10 at higher charges by 0.25 eV (5%), and at worst by 0.53 eV. About a tenth of charged sites have a potential that is centred away from the guest, and can be further off. VASP's r²SCAN, at the same structures, differed from 21 energies of solution by a mean of 0.04 eV (1.5%). A search twice as hard found a site over 0.1 eV lower for 16 of 81 charges, and ended that much higher for 3. Real films have rarer and deeper sites, and other defects, than a few small cells do, and their density may differ.", "film_alone": {"atoms_in_a_cell": {"N": 20, "O": 50, "Si": 40}, "density_g_per_cm3": 2.5, "r²SCAN_permittivity_at_Γ_as_a_median_of_three_cells": {"static": 4.71, "optical": 2.55}, "gap_at_Γ_eV": {"r²SCAN": 4.7, "r²SCAN+rVV10": 4.6, "PBEsol": 4.09, "HSE06": 5.65, "DD-PBE0": 7.7}}, "definitions": "An energy of solution is that of moving one atom from its own crystal (hcp Be, relaxed in each semilocal method on a dense mesh), or from the vacuum, to the lowest site found in a cell. Any electrons go to or from the middle of that method's gap. A real contact sets another Fermi level, and each eV higher adds the charge × 1 eV, so a negative energy needn't mean that the metal dissolves. A charge is the whole cell's, and needn't be the guest's oxidation state. Its images are corrected by Kumagai and Oba's scheme. Charges from 0 to +2 were tried. A learned potential relaxed over 100 starts in a cell, in its voids and its bonds, and at each charge r²SCAN relaxed the lowest few and some others. The guest replaces no atom, so a slow reaction with the film could end lower. A charge has values only if r²SCAN leaves no loose electron, hole or spin in the film in at least half of the cells, though the film's own bonds may take up or give a pair of electrons. A level under 0 or over the gap lies in a band. Two of the film's atoms count as bonded up to 0.33 Å over their covalent radii's sum, unless both are Si, Ge, B or P and they share two or more N, O or C neighbours. A bond is listed as broken or made only if their distance also changes by over 0.5 Å, and a metal's contacts with metals, Si or Ge aren't listed.", "stablest_charge_at_mid-gap": {"r²SCAN": "0", "r²SCAN+rVV10": "0", "PBEsol": "0", "HSE06": "0", "DD-PBE0": "0"}, "its_mean_energy_of_solution_eV": {"from_its_crystal": {"r²SCAN": -0.31, "r²SCAN+rVV10": -0.36, "PBEsol": -0.17}, "from_the_free_atom": {"r²SCAN": -4.11, "r²SCAN+rVV10": -4.25, "PBEsol": -4.15, "HSE06": -3.99, "DD-PBE0": -4.01}}, "mean_charge_levels_over_the_valence_edge_eV": {"r²SCAN": {"+2/0": 1.28}, "r²SCAN+rVV10": {"+2/0": 1.28}, "PBEsol": {"+2/0": 1.16}, "HSE06": {"+2/0": 1.92}, "DD-PBE0": {"+2/0": 3.05}}, "methods_agree_on": {"the_stablest_charge": true, "the_sign_from_its_crystal": true, "the_sign_from_the_free_atom": true}, "by_charge": {"0": {"mean_from_its_crystal_eV": {"r²SCAN": -0.31, "r²SCAN+rVV10": -0.36, "PBEsol": -0.17}, "mean_from_the_free_atom_eV": {"r²SCAN": -4.11, "r²SCAN+rVV10": -4.25, "PBEsol": -4.15, "HSE06": -3.99, "DD-PBE0": -4.01}, "r²SCAN_lowest_sites": {"cell 1": {"from_its_crystal_eV": -0.06, "film's_bonds_changed": {"broken": {"Si–N": 1}}, "neighbours_Å": "O 1.53, N 1.55, O 1.62", "guest's_Bader_charge_e": 1.75, "cell's_moment_μB": 0, "highest_filled_level": {"over_the_film's_valence_edge_eV": 1.02, "share_on_the_guest": 0.01}, "atoms_within_3.6_Å_of_the_guest_xyz": "O 0.92 -1.17 -0.35; N -1.55 0.00 -0.13; O 0.86 1.11 -0.82; Si -1.64 0.31 -1.79; Si 1.43 -0.24 -1.99; N -0.18 -0.23 -2.66; Si 1.68 2.23 -0.01; Si 1.15 -2.65 0.28; O 1.01 2.32 1.44; Si -2.92 -0.10 0.82; O -2.11 1.85 -1.79; O -2.48 -0.99 2.14; O 3.20 -0.66 1.07; N -0.28 -3.39 0.91"}, "cell 2": {"from_its_crystal_eV": -0.57, "film's_bonds_changed": {"broken": {"Si–N": 1}}, "neighbours_Å": "N 1.55, O 1.70, Si 2.16", "guest's_Bader_charge_e": 1.68, "cell's_moment_μB": 0, "highest_filled_level": {"over_the_film's_valence_edge_eV": 0.4, "share_on_the_guest": 0.23}, "lowest_empty_level": {"over_the_film's_valence_edge_eV": 4.55, "share_on_the_guest": 0.37}, "atoms_within_3.6_Å_of_the_guest_xyz": "N -0.65 -0.83 -1.14; O -0.75 1.44 0.50; Si 2.03 0.52 0.50; Si -0.61 0.26 -2.42; Si 0.24 1.84 1.82; O 1.74 1.97 1.30; O 0.01 0.63 2.87; Si -1.59 -2.23 -1.08; Si -1.56 2.54 -0.50; N -1.41 1.81 -2.01; O 2.62 -0.35 1.73; O -2.04 -0.86 2.35; O -1.70 -2.71 0.48; O 0.84 0.43 -3.16; O 3.14 0.82 -0.64; Si -0.89 -0.59 3.44"}}}, "+1": {"mean_from_its_crystal_eV": {"r²SCAN": 0.77, "r²SCAN+rVV10": 0.67, "PBEsol": 0.94}, "mean_from_the_free_atom_eV": {"r²SCAN": -3.02, "r²SCAN+rVV10": -3.21, "PBEsol": -3.05, "HSE06": -2.97, "DD-PBE0": -3.11}, "r²SCAN_lowest_sites": {"cell 1": {"from_its_crystal_eV": 0.83, "charge_correction_in_that_eV": 0.36, "film's_bonds_changed": {"broken": {"Si–N": 1}}, "neighbours_Å": "N 1.59, N 1.72, O 1.74", "guest's_Bader_charge_e": 1.74, "cell's_moment_μB": 1.0, "highest_filled_level": {"over_the_film's_valence_edge_eV": 0.43, "share_on_the_guest": 0.0}, "lowest_empty_level": {"over_the_film's_valence_edge_eV": 3.09, "share_on_the_guest": 0.01}, "atoms_within_3.6_Å_of_the_guest_xyz": "N -0.42 1.23 -0.90; N 0.97 -1.41 0.17; O -1.01 0.54 1.32; Si -1.75 1.58 0.08; O 2.35 0.62 -1.07; Si 2.60 -0.82 -0.45; Si 1.73 -1.44 1.87; Si -0.38 0.62 2.87; Si -0.37 1.84 -2.48; Si 0.54 -3.06 -0.56; N 0.89 -0.52 3.06; O -3.02 0.96 -0.70; O -1.07 -3.12 -0.55; O 0.23 -1.10 -3.17; N 3.20 -0.94 1.16"}, "cell 2": {"from_its_crystal_eV": 0.72, "charge_correction_in_that_eV": 0.35, "film's_bonds_changed": {"broken": {"Si–N": 1}}, "neighbours_Å": "N 1.58, O 1.60, O 1.68", "guest's_Bader_charge_e": 1.75, "cell's_moment_μB": 1.0, "guest's_Hirshfeld_moment_μB": 0.02, "highest_filled_level": {"over_the_film's_valence_edge_eV": 0.2, "share_on_the_guest": 0.01}, "lowest_empty_level": {"over_the_film's_valence_edge_eV": 2.68, "share_on_the_guest": 0.03}, "atoms_within_3.6_Å_of_the_guest_xyz": "N 0.30 -0.69 -1.40; O 0.22 1.58 0.12; O -0.60 -0.69 1.41; O 1.28 0.72 2.29; Si 1.40 1.97 1.27; Si -0.50 -2.19 -1.59; Si -1.54 -2.09 1.06; Si 0.58 0.32 -2.76; Si 0.33 -0.47 2.84; O -0.71 -2.82 -0.08; Si -0.43 2.70 -1.03; N -0.19 1.91 -2.49; N -2.99 -1.43 0.50; Si 3.32 0.69 -0.24; O 2.78 2.06 0.50; O -1.92 2.92 -0.45"}}}, "+2": {"mean_from_its_crystal_eV": {"r²SCAN": 1.82, "r²SCAN+rVV10": 1.68, "PBEsol": 1.6}, "mean_from_the_free_atom_eV": {"r²SCAN": -1.97, "r²SCAN+rVV10": -2.21, "PBEsol": -2.38, "HSE06": -2.19, "DD-PBE0": -2.41}, "r²SCAN_lowest_sites": {"cell 1": {"from_its_crystal_eV": 1.68, "charge_correction_in_that_eV": 1.42, "film's_bonds_changed": "none", "neighbours_Å": "O 1.54, O 1.57, N 1.69", "guest's_Bader_charge_e": 1.76, "cell's_moment_μB": 0, "atoms_within_3.6_Å_of_the_guest_xyz": "O 1.21 -0.95 -0.16; O -0.60 0.45 1.38; N -0.46 1.33 -0.92; Si -1.30 1.84 0.58; Si 1.16 2.00 -1.56; Si 2.66 -0.50 -0.92; Si 1.24 -2.54 0.47; O 2.37 0.95 -1.51; O 0.61 -2.32 1.90; Si -0.54 0.42 3.11; O -2.87 1.60 0.51; O 0.30 -3.34 -0.50; Si -1.09 2.05 -2.49; N -0.71 3.22 1.31; O 1.49 3.18 -0.52"}, "cell 2": {"from_its_crystal_eV": 1.96, "charge_correction_in_that_eV": 1.44, "film's_bonds_changed": "none", "neighbours_Å": "O 1.67, O 1.71, O 1.72, O 1.78", "guest's_Bader_charge_e": 1.78, "cell's_moment_μB": 0, "atoms_within_3.6_Å_of_the_guest_xyz": "O -1.56 -0.41 -0.43; O 0.29 1.67 0.25; O 1.04 -0.62 -1.22; O 0.93 -1.00 1.14; Si 1.92 -1.57 -0.10; O -1.96 1.58 1.28; Si -2.79 0.57 0.34; Si 1.86 0.55 -2.20; Si 1.81 2.35 0.08; Si -0.96 2.76 0.82; Si -2.01 -1.09 -2.01; O 2.51 1.41 -1.01; Si 0.91 -1.82 2.66; O -1.41 -0.13 -3.13; O 3.36 -0.91 -0.08; O 0.75 1.16 -3.20; O -0.64 -1.76 3.01"}}}}, "doubts": ["Some of these results are doubtful; see the notes after them."], "notes_on_the_results": {"doubts": ["No lower charge than the stablest was tried."]}, "run_times": ["the guest's starting places, by geometry alone, 2 runs: 16 to 26 s each on 4 vCPUs (AMD EPYC 9755).", "relaxations with a learned potential, and not DFT, 12 runs (111 atoms): 4 to 19 s each on one shared H100.", "relaxations at each charge, in r²SCAN at the searches' cutoff, in our DFT code, 2 runs (111 atoms): 56 to 70 s each on one H100.", "single points in r²SCAN, then r²SCAN+rVV10, then PBEsol, with the search for lower states, in our DFT code, 8 runs (110 to 111 atoms): 59 to 359 s each on 8 vCPUs (AMD EPYC, AMD EPYC 9755).", "single points in HSE06, then DD-PBE0, with the search for lower states, in our DFT code, 2 runs (110 atoms): 13 s each on one H200.", "single points in HSE06, then DD-PBE0, with the search for lower states, in our DFT code, 6 runs (111 atoms): 14 to 32 s each on one H100.", "relaxations of the film with the guest taken out, in r²SCAN at the searches' cutoff, in our DFT code, 2 runs (110 atoms): 180 to 209 s each on 4 vCPUs (AMD EPYC 9755).", "the free atom in r²SCAN, in our DFT code (1 atoms): 161 s on 8 vCPUs (AMD EPYC).", "the free atom in r²SCAN+rVV10, in our DFT code (1 atoms): 165 s on 8 vCPUs (AMD EPYC).", "the free atom in PBEsol, in our DFT code (1 atoms): 28 s on 8 vCPUs (AMD EPYC).", "the free atom in HSE06, in our DFT code (1 atoms): 61 s on 8 vCPUs (AMD EPYC).", "the free atom in DD-PBE0, in our DFT code (1 atoms): 66 s on 8 vCPUs (AMD EPYC 9755).", "the guest's own crystal, relaxed in r²SCAN, in our DFT code (2 atoms): 19 s on 8 vCPUs (AMD EPYC).", "the guest's own crystal, relaxed in r²SCAN+rVV10, in our DFT code (2 atoms): 23 s on 8 vCPUs (AMD EPYC).", "the guest's own crystal, relaxed in PBEsol, in our DFT code (2 atoms): 16 s on 8 vCPUs (AMD EPYC)."]}